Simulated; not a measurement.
{"formula": "BaAs2P", "space_group": "C2/m", "property": "Seebeck coefficient against doping and temperature", "of": {"carriers": "holes"}, "method": {"name": "Boltzmann equation at a constant relaxation time, on r²SCAN's bands with spin–orbit coupling and without rVV10", "program": "The DFT code and BoltzTraP2 26.3.1", "known_error": "In our tests on 18 doped crystals with gaps under 1 eV in r²SCAN, it missed 76 measured coefficients by 24 μV/K in the median, and nine in ten by under 100."}, "notes": ["BoltzTraP2 interpolated the bands from 506 k-points that symmetry leaves distinct, and misses further points near the edges by about 1 meV.", "The undoped values hang on the gap, and the coefficient above all on the assumption that electrons and holes have the same relaxation time. At 300 K they hold only for a perfect crystal, since a real one's defects can outnumber so few carriers. At 300 K the coefficient can be tens of μV/K off, since the sums count no state over 18 kT from the Fermi level.", "Each mass is that of one parabolic band with as many holes and the same conductivity or Seebeck coefficient. Those are of the holes alone, and count the undoped crystal's own among them.", "The values without an axis are for grains of all orientations side by side. In so low a symmetry the axes are the conductivity's principal ones, which are found anew at each doping and temperature.", "While one sign of carrier conducts, the coefficient depends on how the relaxation time changes with energy, and not on its length. The second set of values has scattering in proportion to the density of states, which in doped crystals missed measurements by more, nearly always falling short, and sometimes had the wrong sign.", "Doping only moves the Fermi level in the static crystal's bands, which is crude at 10²¹ per cm³. Phonon drag and polarons are left out, and whether the crystal can be so doped or so heated isn't calculated."], "caution": "Some of these results are doubtful; see the notes after them.", "structure": {"cell": {"a": 11.794, "b": 7.95, "c": 4.952, "beta": 113.24}, "sites": [["Ba", "4i", 0.173, 0, 0.3244], ["As", "8j", 0.0922, 0.2627, 0.7281], ["P", "4i", 0.4064, 0, 1.0011]], "relaxed_in": "r²SCAN+rVV10", "starting_structure": "a calculated one, made by putting other elements into a structure from the Materials Project or the Crystallography Open Database and relaxing it with the learned potential PET-OMat"}, "values": {"net_doping_per_cm3": [1e+18, 1e+19, 1e+20, 1e+21], "seebeck_coefficient_microvolt_per_K": {"300 K": [487, 290, 111, 52], "600 K": [542, 385, 200, 85], "900 K": [-64, 365, 266, 115]}, "seebeck_coefficient_with_scattering_by_density_of_states_microvolt_per_K": {"300 K": [452, 256, 76, -44], "600 K": [452, 324, 132, -20], "900 K": [-232, 219, 182, 16]}, "seebeck_coefficient_by_axis_microvolt_per_K": {"best conducting": {"300 K": [484, 288, 108, 35], "600 K": [536, 375, 188, 62], "900 K": [-41, 356, 246, 90]}, "second": {"300 K": [483, 286, 107, 80], "600 K": [557, 382, 200, 124], "900 K": [-160, 400, 282, 151]}, "third": {"300 K": [522, 325, 144, 63], "600 K": [543, 453, 266, 94], "900 K": [-4, 349, 317, 128]}}, "conductivity_over_relaxation_time_1e18_per_ohm_m_s": {"300 K": [0.047, 0.47, 4.3, 23], "600 K": [0.04, 0.38, 3.5, 20], "900 K": [0.17, 0.31, 2.6, 17]}, "conductivity_over_relaxation_time_by_axis_1e18_per_ohm_m_s": {"best conducting": {"300 K": [0.097, 0.96, 8.7, 39], "600 K": [0.078, 0.74, 6.7, 33], "900 K": [0.3, 0.57, 4.7, 27]}, "second": {"300 K": [0.035, 0.35, 3.1, 18], "600 K": [0.028, 0.27, 2.5, 17], "900 K": [0.12, 0.22, 1.9, 15]}, "third": {"300 K": [0.0098, 0.1, 1.1, 12], "600 K": [0.013, 0.12, 1.2, 11], "900 K": [0.087, 0.14, 1.2, 9.2]}}, "undoped_seebeck_coefficient_microvolt_per_K": {"300 K": -145, "600 K": -139, "900 K": -165}, "undoped_seebeck_coefficient_with_scattering_by_density_of_states_microvolt_per_K": {"300 K": -454, "600 K": -332, "900 K": -289}, "undoped_seebeck_coefficient_by_axis_microvolt_per_K": {"best conducting": {"300 K": -65, "600 K": -102, "900 K": -142}, "second": {"300 K": -783, "600 K": -371, "900 K": -264}, "third": {"300 K": 342, "600 K": 56, "900 K": -95}}, "undoped_conductivity_over_relaxation_time_1e18_per_ohm_m_s": {"300 K": 1.1e-05, "600 K": 0.013, "900 K": 0.18}, "undoped_conductivity_over_relaxation_time_by_axis_1e18_per_ohm_m_s": {"best conducting": {"300 K": 2.2e-05, "600 K": 0.024, "900 K": 0.32}, "second": {"300 K": 6.9e-06, "600 K": 0.009, "900 K": 0.14}, "third": {"300 K": 5.4e-06, "600 K": 0.0061, "900 K": 0.088}}, "undoped_carriers_of_each_sign_per_cm3": {"300 K": 100000000000000.0, "600 K": 1.3e+17, "900 K": 2.1e+18}, "fermi_level_below_the_valence_band_top_eV": {"300 K": [-0.09, -0.03, 0.06, 0.24], "600 K": [-0.23, -0.11, 0.02, 0.22], "900 K": [-0.34, -0.23, -0.05, 0.18]}, "conductivity_mass_in_electron_masses": {"300 K": [0.59, 0.6, 0.65, 1.2], "600 K": [0.74, 0.75, 0.82, 1.4], "900 K": [1.0, 1.0, 1.1, 1.7]}, "seebeck_mass_in_electron_masses": {"300 K": [0.95, 0.94, 0.88, 1.7], "600 K": [1.0, 1.0, 1.0, 1.5], "900 K": [1.2, 1.2, 1.2, 1.4]}, "highest_power_factor_over_relaxation_time_1e10_W_per_m_K2_s": {"300 K": 6.3, "600 K": 16, "900 K": 25}, "doping_at_that_power_factor_per_cm3": {"300 K": 9e+20, "600 K": 5e+20, "900 K": 5e+20}, "seebeck_coefficient_at_that_power_factor_microvolt_per_K": {"300 K": 55, "600 K": 114, "900 K": 157}, "with_a_coefficient_of_at_least_100_microvolt_per_K": {"highest_power_factor_over_relaxation_time_1e10_W_per_m_K2_s": {"300 K": 5.8}, "doping_at_that_power_factor_per_cm3": {"300 K": 5e+19}, "seebeck_coefficient_at_that_power_factor_microvolt_per_K": {"300 K": 156}}, "gap_of_these_bands_eV": 0.64}, "ground_state": {"method": "r²SCAN+rVV10", "program": "dft", "energy_above_hull_meV_per_atom": 11, "magnetic_order": "none"}, "notes_on_the_results": {"notes": ["The undoped crystal's own electrons and holes change the coefficient by 10 μV/K or more up to 10¹⁸ per cm³ at 600 K and up to 10¹⁹ at 900 K, and the second set's often at heavier doping and lower temperature too. Those values, of which some even have their sign reversed, hang on the gap, and on giving electrons and holes the same relaxation time. r²SCAN usually makes a gap too narrow. HSE06 gives these bands a gap of 0.91 eV.", "The bands have a gap of 0.64 eV, against a gap of 0.64 eV without spin–orbit coupling.", "Within 0.3 eV of their top, the valence bands have maxima at the zone-boundary point k = (0, 0, 0.5) (one valley) and at a point near k = (0.67, 0.37, −0.4) (4 valleys, 0.20 eV lower). Here k is in the reciprocal axes of the conventional cell. Valleys with a barrier of under 15 meV between them count as one.", "The highest power factor is sought among the dopings of 10¹⁷ to 10²¹ per cm³ that give the coefficient the carriers' own sign, and leave the Fermi level within 0.5 eV of the gap. At 300 K its coefficient is under 100 μV/K in size, so the carriers' own conduction of heat would leave a poor thermoelectric.", "The remaining notes are on the crystal's structure and ground state.", "At its size, the gap in r²SCAN+rVV10 is typically 20 to 40% too narrow, by our tests, and can be under half the real one."]}, "run_times": {"this_property": ["r²SCAN single point, 2 runs (8 atoms): 5 s (45 k-points) and 10 s (168 k-points) on 4 vCPUs (AMD EPYC).", "r²SCAN single point with band energies (8 atoms, 120 k-points, bands at 188 k-points): 13 s on 16 vCPUs (AMD EPYC).", "r²SCAN single point with band energies, 2 runs (8 atoms, 120 k-points): 31 s (bands at 15 k-points) and 36 s (bands at 29 k-points) on 4 vCPUs (Intel Xeon).", "r²SCAN+SOC single point with band energies, 3 runs (8 atoms, 96 k-points): from 14 s (bands at 52 k-points) to 42 s (bands at 255 k-points) on 16 vCPUs, summing to 97 s.", "BoltzTraP2, band interpolation and Boltzmann transport (8 atoms, 7 bands, 506 irreducible k-points): 4 s on 4 vCPUs (Intel Xeon).", "BoltzTraP2, band interpolation and search for valleys (8 atoms, 7 bands, 506 irreducible k-points): 3 s on 4 vCPUs (Intel Xeon).", "Together these used 35 vCPU-minutes."]}}